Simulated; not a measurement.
{"formula": "Hf4Se5S", "space_group": "C2/m", "property": "orbital make-up of the electronic states", "method": {"name": "r²SCAN, with Löwdin's projections of the states", "program": "our DFT code", "known_error": "In our tests on 61 crystals, our DFT code and VASP agreed within 0.05 eV on a centre and 1 point on a share nine times in ten, but another choice of orbitals often changes a share by 10 to 60% of itself, and typically moves a centre by 0.1 eV, or by 0.3 for an early metal's d and 0.7 for a metal's p."}, "notes": ["Our DFT code projects the states on free atoms' orbitals, made orthogonal by Löwdin's method, and our own script averages over energy, so counts and shares are approximate.", "A shell's centre is the mean energy of the middle 80% of its filled states, over all its element's atoms, and its marks are the means around their 10% and 90% points. Its count includes its share of the bonds, so a formally empty shell has one too.", "Energies are from the Fermi level, and states are counted down to −17 eV. A shell may have gaps between its marks, so its centre is a mean and needn't be a level. Weight in a distant band can pull a mark far out, and the centre too.", "Densities of states are of both spins, and are converged to about 5%, except beside narrow peaks and in dips. Those at the Fermi level are averaged over about 0.1 eV, so beside a steep edge they take in its tail.", "The rest of the states lies in shells that aren't named, such as most elements' outer s, or in no orbital, as between the atoms. Most metals' empty p shells aren't projected on, so their neighbours' counts and shares take in part of that weight.", "These states are calculated without spin–orbit coupling, which would split Hf 5d and Se 4p."], "values": {"filled_shells": {"Hf 5d": {"electrons_per_atom": 3.0, "centre_eV": null, "lower_mark_eV": null, "upper_mark_eV": -0.6}, "Se 4p": {"electrons_per_atom": 4.5, "centre_eV": -3.68, "lower_mark_eV": -5.4, "upper_mark_eV": -1.8}, "S 3p": {"electrons_per_atom": 4.3, "centre_eV": -7.04, "lower_mark_eV": -7.9, "upper_mark_eV": -4.9}}, "states_at_the_fermi_level_per_eV_per_atom": 0.21, "mean_states_per_eV_per_atom_in_ranges_from_the_fermi_level": {"−1.5 to 0 eV": 0.28, "−0.3 to 0 eV": 0.26, "0 to 0.3 eV": 0.23, "0 to 1.5 eV": 0.36}, "shares_at_the_fermi_level_percent": {"Hf 5d": 73, "Se 4p": 20, "S 3p": 1, "the rest": 7}, "states_at_the_fermi_level_per_eV_per_atom_of_its_element": {"Hf 5d": 0.38, "Se 4p": 0.081, "S 3p": 0.017}}, "structure": {"cell": {"a": 16.359, "b": 3.729, "c": 7.441, "beta": 102.5}, "sites": [["Hf", "4i", 0.1554, 0, 0.5795], ["Hf", "4i", 0.5002, 0, 0.7276], ["Se", "2a", 0, 0, 0], ["Se", "4i", 0.329, 0, 0.6751], ["Se", "4i", 0.3345, 0, 0.1651], ["S", "2c", 0, 0, 0.5]], "relaxed_in": "r²SCAN", "starting_structure": "a calculated one from the Alexandria database"}, "ground_state": {"method": "r²SCAN", "program": "our DFT code", "energy_above_hull_meV_per_atom": 81, "magnetic_order": "none"}, "notes_on_the_results": {"notes": ["Part of Hf 5d lies far down, among the s bands, which pull its lower mark down to −11.0 eV, and can pull its centre too, which comes out at −3.96 eV, so neither is given as a value.", "Within 1.5 eV of the Fermi level the density of states, per eV and atom and averaged over about 0.1 eV, is highest (0.88) at the upper end of that range. Within 1.5 eV of the Fermi level it is lowest (0.20) at +0.70 eV."]}, "run_times": {"this_property": ["Our DFT code, r²SCAN single point with density of states (10 atoms, 500 k-points, 2,916-point k-mesh for the density of states): 2.5 min on 16 vCPUs (Intel Xeon)."]}}